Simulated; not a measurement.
{"formula": "AgAlCr4Te8", "space_group": "F-43m", "property": "magnetic ordering temperature, exchange couplings and magnons", "method": {"name": "r²SCAN+rVV10 fit to collinear orders' energies, with a classical Monte Carlo", "program": "The DFT code and UppASD 6.0.2", "known_error": "On insulators in our tests, it came within a quarter of the measured ordering temperature for 8 of 17, and was mostly too high."}, "notes": ["These values belong to the calculated collinear order, which may well not be the real one, and another order would have others.", "The couplings are from the energies of collinear orders, with the relaxed crystal held. 9 runs were made, in cells of up to 28 atoms. The k-meshes have 36 to 64 points.", "The Curie–Weiss temperature is much rougher than an ordering temperature, and can have the wrong sign where couplings compete.", "With the same couplings, quantum spins S would have mean-field and Curie–Weiss temperatures (S + 1)/S times as large as these classical ones.", "For Cr, Mn, Fe and Ni, r²SCAN's couplings are about 1.2 to 2.2 times too strong (judging by Alaei et al., arXiv:2504.15764). Classical spins order too low, which partly hides that in the temperature.", "The values leave out spin–orbit coupling.", "The remaining notes are on the crystal's structure and ground state.", "r²SCAN+rVV10 can choose the wrong magnetic order, or give one to a crystal that really has none."], "caution": "Some of these results are doubtful; see the notes after them.", "values": {"curie_temperature_K": null}, "structure": {"cell": {"a": 11.445}, "sites": [["Ag", "4a", 0, 0, 0], ["Al", "4c", 0.25, 0.25, 0.25], ["Cr", "16e", 0.6279, 0.6279, 0.6279], ["Te", "16e", 0.3837, 0.3837, 0.3837], ["Te", "16e", 0.8629, 0.8629, 0.8629]], "relaxed_in": "r²SCAN+rVV10", "starting_structure": "a calculated one, made by putting other elements into a structure from the Materials Project or the Crystallography Open Database and relaxing it with the learned potential PET-OMat"}, "ground_state": {"method": "r²SCAN+rVV10", "program": "dft", "energy_above_hull_meV_per_atom": 0, "magnetic_order": "ferromagnetic", "kind_of_order_is_decided_in_this_method": false}, "notes_on_the_results": {"notes": ["The fit is too poor for any of the figures below to be given as a value. Such a misfit comes from couplings of more than two spins, from orbitals that are filled differently in different orders, or from longer couplings than could be fitted.", "They are fitted to E = −Σ J e·e over pairs of unit vectors, so a positive J favours parallel spins. There are 3 couplings, out to 7.0 Å, which take in those of longer bonds. Of the couplings, 1 is too small to tell from none, and taken as none. The fit misses the energies by 5.4 meV per spin, where those energies span 81 meV per spin. The spins are Cr 3.0 μB, by the orders' net moments.", "The chief couplings in meV, each with the first atom's number of such neighbours: Cr–Cr +31.8 (3 at 3.95 Å), +4.6 (3 at 4.14 Å).", "All of one atom's couplings add up to: Cr +109 meV.", "In the model this order is stable against every small turn, so no spiral, canting or other order lies lower.", "In a classical Monte Carlo (UppASD) it orders at 141 K, against 422 K in mean field. The Curie–Weiss temperature is +422 K.", "Magnons, by UppASD's linear spin-wave theory without anisotropy: their band is 97 meV wide, and the stiffness D of ħω = Dq² is 87 meV Å². That is an exchange stiffness A of 1.1 pJ/m.", "The remaining notes are on the crystal's structure and ground state.", "The magnetic order is undecided, since the lowest states are too close to rank with confidence.", "The gap depends on the order: in r²SCAN+rVV10 and on the same k-points, another state, with opposed spins and no net moment, has a gap that is 0.45 eV wider.", "Calculated moments can open a gap as narrow as this crystal's in one that is really a metal, as r²SCAN's do in TaSe₂, though a real gap may also be wider."]}, "run_times": {"this_property": ["r²SCAN+rVV10 single point, 8 runs (spin-polarised): from 16 s (14 atoms, 4×4×4 k-mesh) to 72 s (28 atoms, 36 k-points) on 16 vCPUs (AMD EPYC), summing to 4.7 min.", "r²SCAN+rVV10 single point (14 atoms, 4×4×4 k-mesh, spin-polarised): 22 s on 4 vCPUs (AMD EPYC).", "UppASD, classical Heisenberg Monte Carlo temperature scan with the model's ground state and spin waves (4 spins and 12 couplings per cell, supercells of some thousands of spins): 14 s on 16 vCPUs (Intel Xeon).", "Together these used 80 vCPU-minutes."]}}